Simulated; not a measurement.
{"formula": "Rb4PaNp3S8", "space_group": "R-3m", "property": "orbital make-up of the electronic states", "method": {"name": "r²SCAN+rVV10, with Löwdin's projections of the states", "program": "our DFT code", "known_error": "In our tests on 61 crystals, our DFT code and VASP agreed within 0.05 eV on a centre and 1 point on a share nine times in ten, but another choice of orbitals often changes a share by 10 to 60% of itself, and typically moves a centre by 0.1 eV, or by 0.3 for an early metal's d and 0.7 for a metal's p."}, "notes": ["Our DFT code projects the states on free atoms' orbitals, made orthogonal by Löwdin's method, and our own script averages over energy, so counts and shares are approximate.", "A shell's centre is the mean energy of the middle 80% of its filled states, over all its element's atoms, and its marks are the means around their 10% and 90% points. Its count includes its share of the bonds, so a formally empty shell has one too.", "Energies are from the Fermi level, and states are counted down to −12 eV, or −17 for Rb 4p, Pa 6d, Np 6d and S 3p. A shell may have gaps between its marks, so its centre is a mean and needn't be a level. Weight in a distant band can pull a mark far out, and the centre too.", "In reality the 5f states of Pa and Np are much changed by spin–orbit coupling and by correlation, which are left out, so their figures are only a rough guide.", "Densities of states are of both spins, and are converged to about 5%, except beside narrow peaks and in dips. Those at the Fermi level are averaged over about 0.1 eV, so beside a steep edge they take in its tail.", "The empty d shell of Rb isn't projected on, though those of Ca, Sr and Ba are. So the other atoms' figures take in part of that weight, and can read up to about a fifth higher than they would beside one of those three.", "The rest of the states lies in shells that aren't named, such as most elements' outer s, or in no orbital, as between the atoms. Most metals' empty p shells aren't projected on, so their neighbours' counts and shares take in part of that weight.", "The d shells of Pa and Np are wide enough to take in part of the neighbours' states, so their weight in the filled states and at the Fermi level can be too high.", "These states are calculated without spin–orbit coupling, which would split Rb 4p.", "The remaining notes are on the crystal's structure and ground state.", "Few compounds of Pa have been made, so a missing competing phase is likelier than usual.", "A partly filled 5f shell has several states in r²SCAN, and a calculation can end in one that is up to 0.1 eV per atom above the lowest, with another gap and another ranking of the magnetic orders.", "The ground state's moments on protactinium and neptunium are the spins alone, without the orbital moments that spin–orbit coupling brings. The real moments on protactinium and neptunium, and their order, may be quite different, or they may vanish.", "r²SCAN+rVV10 can give a metal moments that are too large, or that the real one lacks, and can choose the wrong order."], "caution": "The crystal's structure or ground state is in some doubt; see the notes after the results.", "structure": {"cell": {"a": 8.234, "c": 22.964}, "sites": [["Rb", "3a", 0, 0, 0], ["Rb", "9e", 0.5, 0, 0], ["Pa", "3b", 0, 0, 0.5], ["Np", "9d", 0.5, 0, 0.5], ["S", "6c", 0, 0, 0.2331], ["S", "18h", 0.1634, 0.8366, 0.5661]], "relaxed_in": "r²SCAN+rVV10", "starting_structure": "a calculated one from the Alexandria database"}, "values": {"filled_shells": {"Rb 4p": {"electrons_per_atom": 6.0, "centre_eV": -12.61, "lower_mark_eV": -13.2, "upper_mark_eV": -12.3}, "Pa 6d": {"electrons_per_atom": 2.4, "centre_eV": null, "lower_mark_eV": null, "upper_mark_eV": -2.3}, "Pa 5f": {"electrons_per_atom": 1.8, "centre_eV": -1.37, "lower_mark_eV": -3.9, "upper_mark_eV": -0.1}, "Np 6d": {"electrons_per_atom": 2.0, "centre_eV": null, "lower_mark_eV": null, "upper_mark_eV": -1.7}, "Np 5f": {"electrons_per_atom": 4.2, "centre_eV": -1.27, "lower_mark_eV": -2.6, "upper_mark_eV": -1.0}, "S 3p": {"electrons_per_atom": 4.7, "centre_eV": -4.01, "lower_mark_eV": -5.1, "upper_mark_eV": -3.3}}, "states_at_the_fermi_level_per_eV_per_atom": 0.29, "mean_states_per_eV_per_atom_in_ranges_from_the_fermi_level": {"−1.5 to 0 eV": 0.58, "−0.3 to 0 eV": 0.4, "0 to 0.3 eV": 0.31, "0 to 1.5 eV": 1.14}, "shares_at_the_fermi_level_percent": {"Pa 5f": 39, "Np 6d": 28, "Np 5f": 9, "Pa 6d": 9, "S 3p": 6, "the rest": 9}, "states_at_the_fermi_level_per_eV_per_atom_of_its_element": {"Pa 6d": 0.41, "Pa 5f": 1.79, "Np 6d": 0.43, "Np 5f": 0.14, "S 3p": 0.035}}, "ground_state": {"method": "r²SCAN+rVV10", "program": "our DFT code", "energy_above_hull_meV_per_atom": 13, "magnetic_order": "ferromagnetic", "kind_of_order_is_decided_in_this_method": false}, "notes_on_the_results": {"notes": ["Part of Pa 6d lies far down, among the s bands, which pull its lower mark down to −13.9 eV, and can pull its centre too, which comes out at −5.65 eV, so neither is given as a value.", "Part of Np 6d lies far down, among the s bands, which pull its lower mark down to −13.7 eV, and can pull its centre too, which comes out at −5.31 eV, so neither is given as a value.", "Within 1.5 eV of the Fermi level the density of states, per eV and atom and averaged over about 0.1 eV, is highest (1.98) at +0.80 eV. Unaveraged, it is under 0.002, as in a gap or a very light band, from about −0.77 to −0.32 eV.", "The remaining notes are on the crystal's structure and ground state.", "The magnetic order is undecided, since the lowest states are too close to rank with confidence.", "The ground state's Fermi level lies about 0.3 eV above a gap of about 0.5 eV, with 2 electrons between them for every 16 atoms. r²SCAN puts the filled 5f levels of protactinium and neptunium too high and the empty ones too low, which can close a gap, and then makes its magnetic order unreliable.", "Spin–orbit coupling takes the ground state's density of states at the Fermi level from 0.29 to 0.46 per eV per atom."]}, "run_times": {"this_property": ["Our DFT code, r²SCAN+rVV10 single point with density of states (16 atoms, 5×5×5 k-mesh, 10×10×10 k-mesh for the density of states, spin-polarised): 2.8 min on 16 vCPUs (Intel Xeon)."]}}